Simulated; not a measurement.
{"reaction": "Se(OtBu)2 → Se(OtBu) + OtBu", "what": "Loss of OtBu from bis(tert-butoxo)selenium as a radical, in the gas", "ligands": {"OtBu": "tert-butoxo"}, "about": "Each species is calculated as one uncharged molecule in vacuum, in its lowest form found, whatever its form in a real solid, liquid or vapour. Molecules are chosen to fill series, and some have never been made.", "series": ["Loss of OtBu from M(OtBu)2 as a radical, in the gas", "Loss of X from SeX2 as a radical, in the gas", "Loss of OtBu from Se(OtBu)Z as a radical, in the gas"], "method": {"program": "The DFT code, in Gaussian basis sets, with all electrons and scalar relativity (X2C).", "structures": "Shapes, conformers and spins were searched with the learned potential OrbMol-v2. The lowest few of each spin were then relaxed in PBE0-D3(BJ), which also gave the harmonic vibrations. That used x2c-TZVPPall on C and H, and the energies' basis on other atoms.", "energies": "Single points on those structures, each with a search for lower electronic states, in x2c-TZVPPall (quadruple zeta from K on) with added diffuse functions, and with no counterpoise correction. Open shells are unrestricted, and so is a singlet where that lowers it. Each species has the spin that is lowest in ωB97M-V, which is the main method. ωB97M(2) is a double hybrid.", "CCSD(T)": "On restricted Hartree–Fock orbitals, in x2c-TZVPPall, plus MP2's change on going to x2c-QZVPPall with added diffuse functions. Hf to Hg instead have cc-pwCVTZ-PP and cc-pwCVQZ-PP, with core potentials. The valence is correlated, with any shells just under it, and the rest is frozen. It isn't extrapolated to a complete basis.", "thermal_terms": "An ideal gas at 1 bar, of rigid rotors with PBE0-D3(BJ)'s unscaled harmonic vibrations. The entropy of modes under about 100 cm⁻¹ is damped by Grimme's formula. Only one conformer counts, so entropies and free energies of floppy molecules are rough. All the methods share these terms, and the spin–orbit shift.", "charges_and_bond_orders": "Intrinsic charges and spin populations come from the DFT code's own form of intrinsic atomic orbitals, and bond orders are Wiberg–Mayer indices in similar orbitals.", "spin_orbit_coupling": "Only degenerate radicals' first-order lowering is counted, from their PBE0 orbitals, or for a free atom from the DFT code's built-in PBE atom."}, "check_against_measurements": "This reaction counts as unchecked, as the check had too few cases like it. On 36 measured main-group bond enthalpies (nearly all to H, halogens or alkyls, and none of them to Ga or In), ωB97M-V is off by a mean of 10 kJ/mol (3.1%), and passes the marks that were set beforehand.", "check_of_the_search": "Of 139 random reactions that were searched again, with 2.5 times the effort and other random starts, 0 of 263 species and 2 of 32 saddles came out over 4 kJ/mol lower. The largest fall in a barrier was 41 kJ/mol (13%). The reaction enthalpies moved by a mean of 0.1 kJ/mol (0.04%). That leaves out 1 whose repeat hadn't ended.", "products_less_reactants": {"enthalpy_at_298_K_kJ_per_mol": {"ωB97M-V": 242.9, "PBE0-D3(BJ)": 233.3, "r²SCAN-D4": 229.6, "ωB97M(2)": 254.3, "CCSD(T)": 252.0}, "agreement": "The 5 values agree on its sign. They span 25 kJ/mol, or 10% of ωB97M-V's.", "its_parts_kJ_per_mol": {"ωB97M-V electronic energy": 252.6, "spin–orbit shift": -0.8, "PBE0-D3(BJ) zero-point energy": -10.4, "heating to 298 K": 1.5}, "PBE0-D3(BJ)_entropy_at_298_K_J_per_mol_K": 200, "ωB97M-V_Gibbs_energy_at_1_bar_kJ_per_mol": {"298 K": 183, "500 K": 141, "700 K": 98}, "D3(BJ)_dispersion's_part_of_PBE0's_value_kJ_per_mol": 16.8}, "the_broken_bond_in_PBE0-D3(BJ)": {"ligand": "OtBu", "distances_Å": {"Se–O": 1.778}, "bond_order": 0.88, "relaxed_force_constant_N_per_m": 344, "ligand's_intrinsic_charge_e": -0.33, "ligand's_Bader_charge_e": -0.48, "electronic_energy_to_part_the_unrelaxed_fragments_kJ_per_mol": 251, "their_relaxation_afterwards_kJ_per_mol": {"the rest": -1, "the ligand": -8}}, "ceilings_on_the_rate": {"method": "A rough ceiling, as no path was searched: the equilibrium constant, times the rate at which the two products would rejoin if every collision of hard spheres 5 Å across did so, and at most kT/h. A barrier to rejoining, a change of spin or the need to line up makes the real rate lower, perhaps by powers of ten. It's the forward rate alone, in the high-pressure limit, so a small molecule at a reactor's pressure can be far slower, and a surface far faster. The rates aren't checked against measurements, and an error of 10 kJ/mol changes one 8-fold at 300 °C. The methods share their entropies, whose error can be tenfold too, and isn't in the spread.", "200 °C": {"log10_of_the_rate_per_s": {"ωB97M-V": -6.4, "PBE0-D3(BJ)": -5.4, "r²SCAN-D4": -4.9, "ωB97M(2)": -7.7, "CCSD(T)": -7.4}, "spread_across_methods_in_powers_of_ten": 2.7, "in_ωB97M-V": {"set_by": "the products' parting", "ΔH_kJ_per_mol": 241, "log10_of_the_prefactor_of_exp(−ΔH/RT)_per_s": 20.2}}, "300 °C": {"log10_of_the_rate_per_s": {"ωB97M-V": -1.7, "PBE0-D3(BJ)": -0.8, "r²SCAN-D4": -0.5, "ωB97M(2)": -2.7, "CCSD(T)": -2.5}, "spread_across_methods_in_powers_of_ten": 2.2, "in_ωB97M-V": {"set_by": "the products' parting", "ΔH_kJ_per_mol": 240, "log10_of_the_prefactor_of_exp(−ΔH/RT)_per_s": 20.2}}, "400 °C": {"log10_of_the_rate_per_s": {"ωB97M-V": 1.6, "PBE0-D3(BJ)": 2.3, "r²SCAN-D4": 2.6, "ωB97M(2)": 0.7, "CCSD(T)": 0.9}, "spread_across_methods_in_powers_of_ten": 1.9, "in_ωB97M-V": {"set_by": "the products' parting", "ΔH_kJ_per_mol": 239, "log10_of_the_prefactor_of_exp(−ΔH/RT)_per_s": 20.1}}}, "species": [{"species": "Se(OtBu)2", "name": "bis(tert-butoxo)selenium", "formula": "C8H18O2Se", "spin": "singlet", "starts_relaxed": {"by the learned potential": 32, "by DFT, until clearly higher": 1}, "in_PBE0-D3(BJ)": {"bonds_to_the_centre": [{"ligand": "OtBu", "count": 2, "distances_Å": {"Se–O": 1.778}, "bond_order": 0.88, "relaxed_force_constant_N_per_m": 344, "ligand's_intrinsic_charge_e": -0.33}], "angles_degrees": {"O–Se–O": [102]}, "centre's_charge_e": {"intrinsic": 0.65, "Bader": 0.96}, "dipole_moment_D": 0.58, "highest_filled_level_eV": -6.1, "orbital_gap_eV": 5.7, "zero_point_energy_kJ_per_mol": 661.0, "entropy_at_298_K_J_per_mol_K": 491, "strongest_harmonic_infrared_bands_[cm⁻¹,km/mol]": [[786, 71], [892, 161], [1201, 174], [1390, 104], [3140, 175]], "atoms_Å": "Se 0.000 0.000 0.000; C -0.507 2.085 2.448; C -0.032 2.573 1.091; C -0.663 3.910 0.746; C 1.482 2.660 1.038; O -0.532 1.696 0.049; H -0.086 1.103 2.672; H -1.596 2.015 2.468; H -0.189 2.774 3.233; H -0.342 4.236 -0.244; H -0.368 4.667 1.475; H -1.751 3.829 0.748; H 1.841 3.370 1.786; H 1.936 1.689 1.242; H 1.814 2.992 0.054; C 0.940 -1.289 -2.837; C 1.464 0.061 -2.381; C 0.612 1.192 -2.927; C 2.919 0.238 -2.777; O 1.511 0.107 -0.931; H 0.961 -1.358 -3.925; H -0.092 -1.431 -2.510; H 1.553 -2.094 -2.427; H -0.425 1.091 -2.605; H 0.636 1.183 -4.018; H 0.985 2.156 -2.577; H 3.021 0.209 -3.863; H 3.529 -0.557 -2.348; H 3.295 1.196 -2.416"}}, {"species": "Se(OtBu)", "name": "(tert-butoxo)selenium", "formula": "C4H9OSe", "spin": "doublet", "⟨S²⟩_in_ωB97M-V": 0.753, "starts_relaxed": {"by the learned potential": 24, "by DFT, until clearly higher": 1}, "in_PBE0-D3(BJ)": {"bonds_to_the_centre": [{"ligand": "OtBu", "count": 1, "distances_Å": {"Se–O": 1.761}, "bond_order": 1.12, "relaxed_force_constant_N_per_m": 409, "ligand's_intrinsic_charge_e": -0.23}], "centre's_charge_e": {"intrinsic": 0.23, "Bader": 0.41}, "centre's_intrinsic_spin_population": 0.82, "dipole_moment_D": 2.01, "highest_filled_level_eV": -6.21, "orbital_gap_eV": 2.85, "zero_point_energy_kJ_per_mol": 329.4, "entropy_at_298_K_J_per_mol_K": 368, "strongest_harmonic_infrared_bands_[cm⁻¹,km/mol]": [[896, 72], [1198, 80], [1389, 54], [3136, 26], [3143, 59]], "atoms_Å": "Se 0.000 0.000 0.000; C 1.701 1.474 -2.319; C 0.269 1.047 -2.579; C 0.205 -0.331 -3.209; C -0.465 2.072 -3.423; O -0.479 1.051 -1.330; H 2.253 1.529 -3.259; H 1.726 2.457 -1.845; H 2.203 0.756 -1.668; H 0.691 -1.068 -2.568; H 0.715 -0.327 -4.173; H -0.833 -0.631 -3.366; H -1.505 1.774 -3.566; H 0.009 2.161 -4.402; H -0.448 3.048 -2.938"}}, {"species": "OtBu", "name": "tert-butoxyl radical", "formula": "C4H9O", "smiles": "CC(C)(C)[O]", "spin": "doublet", "⟨S²⟩_in_ωB97M-V": 0.754}], "run_times": ["search over shapes, conformers and spins, with the learned potential OrbMol-v2, 3 runs (14 to 29 atoms): 17 to 216 s each on 4 vCPUs (AMD EPYC, Intel Xeon).", "PBE0-D3(BJ) relaxations and vibrations, in the DFT code (29 atoms): 208 s on 16 vCPUs (AMD EPYC).", "single points in four functionals, with PBE0's charges and bond orders, in the DFT code (29 atoms): 150 s on 16 vCPUs (AMD EPYC).", "PBE0-D3(BJ) relaxations and vibrations, in the DFT code (15 atoms): 172 s on 8 vCPUs (AMD EPYC).", "single points in four functionals, with PBE0's charges and bond orders, in the DFT code (15 atoms): 122 s on 8 vCPUs (AMD EPYC).", "PBE0-D3(BJ) relaxations and vibrations, in the DFT code (14 atoms): 50 s on 4 vCPUs (AMD EPYC).", "single points in four functionals, with PBE0's charges and bond orders, in the DFT code (14 atoms): 85 s on 4 vCPUs (AMD EPYC).", "CCSD(T) in a triple-zeta basis, and MP2 in a quadruple-zeta one, in the DFT code (29 atoms): 50 s on one H200.", "CCSD(T) in a triple-zeta basis, and MP2 in a quadruple-zeta one, in the DFT code, 2 runs (14 to 15 atoms): 158 to 1,182 s each on 16 vCPUs (AMD EPYC).", "PBE0-D3(BJ) single points of the two unrelaxed fragments, in the DFT code (15 atoms): 18 s on 8 vCPUs (AMD EPYC)."]}